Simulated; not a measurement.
{"formula": "YPt5Al", "space_group": "P4/mmm", "property": "orbital make-up of the electronic states", "method": {"name": "r²SCAN, with Löwdin's projections of the states", "program": "our DFT code", "known_error": "In our tests on 61 crystals, our DFT code and VASP agreed within 0.05 eV on a centre and 1 point on a share nine times in ten, but another choice of orbitals often changes a share by 10 to 60% of itself, and typically moves a centre by 0.1 eV, or by 0.3 for an early metal's d and 0.7 for a metal's p."}, "notes": ["Our DFT code projects the states on free atoms' orbitals, made orthogonal by Löwdin's method, and our own script averages over energy, so counts and shares are approximate.", "A shell's centre is the mean energy of the middle 80% of its filled states, over all its element's atoms, and its marks are the means around their 10% and 90% points. Its count includes its share of the bonds, so a formally empty shell has one too.", "Energies are from the Fermi level, and states are counted down to −12 eV, or −17 for Y 4d and Al 3p. A shell may have gaps between its marks, so its centre is a mean and needn't be a level. Weight in a distant band can pull a mark far out, and the centre too.", "Densities of states are of both spins, and are converged to about 5%, except beside narrow peaks and in dips. Those at the Fermi level are averaged over about 0.1 eV, so beside a steep edge they take in its tail.", "The rest of the states lies in shells that aren't named, such as most elements' outer s, or in no orbital, as between the atoms. Most metals' empty p shells aren't projected on, so their neighbours' counts and shares take in part of that weight.", "The d shell of Y is wide enough to take in part of the neighbours' states, so its weight in the filled states and at the Fermi level can be too high.", "These states are calculated without spin–orbit coupling, which would split Pt 5d."], "structure": {"cell": {"a": 4.027, "c": 7.271}, "sites": [["Y", "1a", 0, 0, 0], ["Pt", "1c", 0.5, 0.5, 0], ["Pt", "4i", 0, 0.5, 0.2932], ["Al", "1d", 0.5, 0.5, 0.5]], "relaxed_in": "r²SCAN", "starting_structure": "a calculated one from the Alexandria database"}, "values": {"filled_shells": {"Y 4d": {"electrons_per_atom": 2.2, "centre_eV": -3.08, "lower_mark_eV": -5.3, "upper_mark_eV": -0.6}, "Pt 5d": {"electrons_per_atom": 9.0, "centre_eV": -2.86, "lower_mark_eV": -4.9, "upper_mark_eV": -0.9}, "Al 3p": {"electrons_per_atom": 2.2, "centre_eV": -3.77, "lower_mark_eV": -6.5, "upper_mark_eV": -0.7}}, "states_at_the_fermi_level_per_eV_per_atom": 0.53, "mean_states_per_eV_per_atom_in_ranges_from_the_fermi_level": {"−1.5 to 0 eV": 1.03, "−0.3 to 0 eV": 0.68, "0 to 0.3 eV": 0.35, "0 to 1.5 eV": 0.19}, "shares_at_the_fermi_level_percent": {"Pt 5d": 68, "Y 4d": 9, "Al 3p": 6, "the rest": 17}, "states_at_the_fermi_level_per_eV_per_atom_of_its_element": {"Y 4d": 0.33, "Pt 5d": 0.51, "Al 3p": 0.21}}, "ground_state": {"method": "r²SCAN", "program": "our DFT code", "energy_above_hull_meV_per_atom": 65, "magnetic_order": "none"}, "notes_on_the_results": {"notes": ["Within 1.5 eV of the Fermi level the density of states, per eV and atom and averaged over about 0.1 eV, is highest (1.63) at −1.35 eV. Within 1.5 eV of the Fermi level it is lowest (0.077) at +1.10 eV."]}, "run_times": {"this_property": ["Our DFT code, r²SCAN single point with density of states (7 atoms, 405 k-points, 2,304-point k-mesh for the density of states): 46 s on 4 vCPUs (Intel Xeon)."]}}